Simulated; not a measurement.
{"formula": "RbIBr", "space_group": "I4/mmm", "property": "effective masses", "method": {"name": "r²SCAN+rVV10 without spin–orbit coupling or phonons, as the bare bands' conductivity masses, averaged over each edge's carriers at 300 K", "program": "The DFT code and BoltzTraP2 26.3.1", "known_error": "In our tests against HSE06 with spin–orbit coupling, r²SCAN's mean masses were 8% off for the electrons of 12 semiconductors and 13% off for the holes of nine, which were mostly too light."}, "notes": ["A carrier's mass is the harmonic mean over directions.", "The distance to the next band is the least at one k-point, among the states within 0.1 eV of the edge.", "Spin–orbit coupling on its heavy atoms can change the masses markedly.", "Coordinates of k are in the reciprocal axes of the conventional cell.", "The remaining notes are on the crystal's structure and ground state.", "The gap of a halide in r²SCAN+rVV10 is typically 25 to 35% too narrow, by our tests.", "With spin–orbit coupling a gap in r²SCAN+rVV10 is usually too narrow, so it needn't be nearer the real one than the gap without."], "caution": "The crystal's structure or ground state is in some doubt; see the notes after the results.", "values": {"electron_mass_mₑ": 0.83, "electron_masses_by_direction_mₑ": {"in the ab plane": 3.1, "along c": 0.34}, "electron_density_of_states_mass_mₑ": 1.3, "effective_density_of_conduction_states_at_300_K_per_cm3": 3.6e+19, "conduction_bottom_at": "zone-boundary point k = (0, 0, 1)", "distance_to_the_next_conduction_band_eV": 2.21, "hole_mass_mₑ": 2.1, "hole_masses_by_direction_mₑ": {"in the ab plane": 1.6, "along c": 7.4}, "hole_density_of_states_mass_mₑ": 7.0, "effective_density_of_valence_states_at_300_K_per_cm3": 4.6e+20, "valence_top_at": "near k = (0.44, 0, 0.92)", "distance_to_the_next_valence_band_eV": 0.0}, "structure": {"cell": {"a": 4.667, "c": 23.324}, "sites": [["Rb", "4e", 0, 0, 0.1581], ["I", "4e", 0, 0, 0.4396], ["Br", "4e", 0, 0, 0.3061]], "relaxed_in": "r²SCAN+rVV10", "starting_structure": "a calculated one, made by putting other elements into a structure from the Materials Project or the Crystallography Open Database and relaxing it with the learned potential PET-OMat"}, "ground_state": {"method": "r²SCAN+rVV10", "program": "dft", "energy_above_hull_meV_per_atom": 21, "magnetic_order": "none"}, "notes_on_the_results": {"notes": ["The remaining notes are on the crystal's structure and ground state.", "Learned potentials relaxed some other structures of this formula and put them higher, and DFT didn't calculate them, so one may still be lower."]}, "run_times": {"this_property": ["r²SCAN+rVV10 single point with band energies, 2 runs (6 atoms, 49 k-points): 8 s (bands at 1 k-point) and 13 s (bands at 30 k-points) on 4 vCPUs (Intel Xeon).", "r²SCAN+rVV10 single point with band energies, 5 runs (6 atoms, 49 k-points): from 5 s (bands at 162 k-points) to 14 s (bands at 320 k-points) on 16 vCPUs, summing to 46 s.", "BoltzTraP2, band interpolation and Boltzmann transport (6 atoms, 4 bands, 520 irreducible k-points): 13 s on 4 vCPUs (AMD EPYC).", "Together these used 15 vCPU-minutes."]}}